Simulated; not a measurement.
{"formula": "Nb5Ru6Ge", "space_group": "Immm", "property": "Bader charges", "method": {"name": "r²SCAN, with Bader's analysis of the density", "program": "our DFT code", "known_error": "In our tests on over 100 crystals, our DFT code's and VASP's mean charges of an element differed by 0.01 e in the median, and by about 0.3 e at most, in perchlorates, where our DFT code's match a calculation with all the electrons."}, "notes": ["Sites are numbered by element in the order of the structure's list, and are given only where an element's atoms differ by 0.05 e or more.", "A Bader charge is not an oxidation state: in a salt it's usually smaller, and in an alloy it also counts how the atoms share the space.", "Our own script averages the atoms' charges, and gives any maximum of the density on a bond between two like atoms of a non-metal or metalloid to those atoms.", "Electrons between the atoms, as in an electride, count as an atom's unless the density has a maximum there."], "values": {"mean_charges_e": {"Nb": 1.14, "Ru": -0.96, "Ge": 0.07}, "charges_of_unlike_sites_e": {"Nb1": 0.91, "Nb2": 1.26, "Nb3": 1.13, "Ru1": -0.92, "Ru2": -0.98}, "mean_basin_volumes_Å3": {"Nb": 13.1, "Ru": 17.6, "Ge": 13.4}}, "structure": {"cell": {"a": 4.29, "b": 6.738, "c": 12.752}, "sites": [["Nb", "2a", 0, 0, 0], ["Nb", "4i", 0, 0, 0.3261], ["Nb", "4j", 0.5, 0, 0.1474], ["Ru", "4h", 0, 0.2197, 0.5], ["Ru", "8l", 0, 0.2686, 0.1677], ["Ge", "2d", 0.5, 0, 0.5]], "relaxed_in": "r²SCAN", "starting_structure": "a calculated one from the Alexandria database"}, "ground_state": {"method": "r²SCAN", "program": "our DFT code", "energy_above_hull_meV_per_atom": 24, "magnetic_order": "none"}, "run_times": {"this_property": ["Our DFT code, r²SCAN single point with Bader charges (12 atoms, 480 k-points): 49 s on 4 vCPUs (AMD EPYC)."]}}